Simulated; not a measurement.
{"formula": "Mg3Cr2O8", "space_group": "C222_1", "property": "band gap and magnetic moments under pressure", "method": {"name": "r²SCAN+U (U = 1 eV on Cr), from cells of slightly less and more volume with the shape and atoms relaxed, at 0 K", "program": "dft", "known_error": "In our tests of r²SCAN on nine mostly stiff crystals without moments, the gap's dE/d ln V was on average 1.0 eV from the measured one and its dE/dP 7 meV per GPa, though a soft crystal's error per GPa can be many times that, and those tests say nothing of a magnet's slopes."}, "notes": ["The remaining notes are on the crystal's structure and ground state.", "The crystal's structure is within 0.1 Å of space group Cmce.", "r²SCAN+U can choose the wrong magnetic order, or give one to a crystal that really has none.", "With a U, an order of the d orbitals can distort a crystal far more than it really does."], "caution": "Some of these results are doubtful; see the notes after them.", "structure": {"cell": {"a": 6.042, "b": 11.382, "c": 8.222}, "sites": [["Mg", "4a", 0.2454, 0, 0], ["Mg", "4b", 0, 0.1376, 0.25], ["Mg", "4b", 0, 0.6334, 0.25], ["Cr", "8c", 0.2492, 0.3788, 0.1202], ["O", "8c", 0.0205, 0.3841, 0.0045], ["O", "8c", 0.0221, 0.1185, 0.5016], ["O", "8c", 0.2448, 0.2484, 0.7276], ["O", "8c", 0.2494, 0.0027, 0.2479]], "relaxed_in": "r²SCAN+U (U = 1 eV on Cr)", "starting_structure": "a guess, made by putting other elements into another crystal's structure, and relaxing or resizing it with learned potentials"}, "values": {"gap_slope_with_pressure_meV_per_GPa": -1.4, "gap_slope_with_log_volume_eV": 0.17, "least_direct_gap_slope_with_log_volume_eV": 0.03, "log_moment_slope_with_log_volume": 0.39, "hydrostatic_bulk_modulus_GPa": 120}, "ground_state": {"method": "r²SCAN+U", "program": "dft", "energy_above_hull_meV_per_atom": 85, "band_gap_eV": 0.44, "magnetic_order": "ferromagnetic"}, "notes_on_the_results": {"notes": ["With 2% less and more volume (steps of 0.02 in ln V), and the shape and atoms relaxed, in the same magnetic order, the pressure changes by +2.50 and −2.31 GPa, which is a bulk modulus of 120 GPa. Each 1% of volume changes a by 0.37%, b by 0.29% and c by 0.33%.", "The r²SCAN+U gap changes by −4 meV when squeezed and by +3 meV when stretched, so dE/d ln V is 0.17 eV and dE/dP is −1.4 meV per GPa.", "The least direct gap changes by −1 meV when squeezed and by 0 meV when stretched, so its dE/d ln V is 0.03 eV and its dE/dP is −0.3 meV per GPa.", "The integral of the spin density's size, which is 0.21 μB per atom, changes by −0.77% when squeezed and by +0.79% when stretched, so d ln m/d ln V is 0.39. The net moment doesn't change.", "A slope of under 1 eV in the volume is within the method's error, so even its sign is unsure.", "The remaining notes are on the crystal's structure and ground state.", "The crystal's relaxation began in space group Cmce with 26 atoms in the primitive cell, and didn't keep that symmetry.", "In our tests on oxides of tetravalent or pentavalent Cr, so narrow a gap in r²SCAN with a U was typically a quarter of HSE06's. So it may be several times too narrow, though the only one that we could set against measurement was too wide."]}, "run_times": {"this_property": ["r²SCAN+U relaxation in a fixed cell, 6 runs (26 atoms, 144 k-points, spin-polarised): from 36 s (1 step) to 95 s (6 steps) on 16 vCPUs (AMD EPYC), summing to 6.6 min.", "r²SCAN+U single point with band energies, 3 runs (26 atoms, 144 k-points, bands at 43 k-points, spin-polarised): 33 to 47 s each on 16 vCPUs (AMD EPYC), summing to 2.0 min.", "Together these used 2.3 vCPU-hours."]}}